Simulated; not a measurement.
{"material": "amorphous Hf₅₂Ta₃₈Sr₁₀ oxide", "family": "amorphous high-κ oxides", "design": {"base": "Hf", "second": "Sr", "second_percent": 10, "third": "Ta", "third_percent": 38, "fourth": null, "fourth_percent": 0, "nitrogen": 0}, "nominal_atomic_percent": {"Hf": 16.83, "O": 67.64, "Sr": 3.24, "Ta": 12.3}, "method": "One cell of this glass, which learned potentials quenched from the melt and DFT then relaxed. One cell's values scatter about the glass's. Springs kept the hot anions from pairing. So fast a quench leaves more disorder than a real glass has, and the composition may really crystallise or unmix. VASP then calculated the cells in r²SCAN+rVV10 at one k-point, without spin. A cell counts as relaxed if no force is over 0.15 eV/Å. A learned potential proposes how the ions follow a strain or a field, and directions in which it slides are pinned. That can leave one cell's modulus a fifth too high. The moduli are Voigt's averages, an upper bound. Neighbours are counted within 1.32 times the cation's usual distance to its three nearest anions, and their means are over the cations. The mean bond length averages each kind of bond's median. The formation energy is from the elements' crystals and molecules, whose runs had their own cutoff and k-meshes, with no correction. The electrons' responses are plain r²SCAN's. The spectrum is of independent electrons on a finer mesh, with the empty bands raised by HSE06's shift. Tauc's line is fitted where α is 30,000 to 200,000 per cm, and no gap is given where it ends well below the cells' lowest transitions. The index is at 633 nm, from ε∞ in a finite field, with that spectrum's dispersion.", "check_against_measurements": {"summary": "Against measurements on dense films and bulk glasses of oxides and oxynitrides, this method's mean error, and its root-mean-square error in a change, were: density 1% low and 5% (45 cases); Young's modulus 18% low and 21% (29 cases); index 1% high and 3% (34 cases); dielectric constant κ 3% low and 37% (76 cases); Tauc gap 13% low and 23% (31 cases, and 1 with no value). Over amorphous materials of all sorts, they were 1% high and 2% for 50 bond lengths, and 1% high and 13% for 53 coordination numbers. No formation energy or thermal conductivity was compared.", "properties": {"density": {"bar": "met", "least_change_taken_as_resolved": "12%"}, "Young's modulus": {"bar": "missed, with an error in a change of 21% (23% among films), against a bar of 11% and 64% for predicting no change", "least_change_taken_as_resolved": "26%"}, "refractive index": {"bar": "missed, with an error in a change of 4.1% among films, against a bar of 3.5% and 19% for predicting no change", "least_change_taken_as_resolved": "7%"}, "dielectric constant κ": {"bar": "missed, with an error in a change of 37% (45% among films), against a bar of 15% and 90% for predicting no change", "least_change_taken_as_resolved": "57%"}, "Tauc gap": {"bar": "missed, with an error in a change of 23%, against a bar of 9% and 39% for predicting no change", "least_change_taken_as_resolved": "26%"}, "mean bond length": {"bar": "missed, with an error in a change of 2.7% among films, against a bar of 2% and 22% for predicting no change", "least_change_taken_as_resolved": "4%"}, "mean coordination number": {"bar": "missed, with an error in a change of 13% (15% among films), against a bar of 10% and 69% for predicting no change", "least_change_taken_as_resolved": "17%"}}}, "atoms_in_the_cell": {"Hf": 17, "O": 67, "Sr": 3, "Ta": 12}, "density_g_per_cm3": 8.002, "youngs_modulus_gpa": 92.222, "mean_coordination": 6.062, "mean_bond_length_angstrom": 2.105, "formation_energy_ev_per_atom": -3.41, "bulk_modulus_gpa": 83.096, "shear_modulus_gpa": 35.064, "failures": [], "structure_from_the_learned_potential": {"cubic_cell_side_angstrom": 11.108, "positions_angstrom": {"Hf": [[8.675, 8.42, 9.794], [3.952, 1.63, 10.671], [9.354, 4.273, 10.604], [9.969, 0.375, 6.698], [8.208, 6.402, 5.018], [0.297, 8.872, 8.202], [4.221, 0.709, 2.478], [1.0, 7.393, 5.052], [6.483, 9.168, 3.525], [0.968, 2.381, 1.02], [6.991, 0.936, 0.828], [4.877, 6.278, 1.732], [2.307, 4.445, 6.747], [5.751, 10.494, 8.519], [6.193, 3.535, 3.433], [10.185, 0.653, 10.082], [2.664, 4.844, 10.303]], "O": [[2.56, 5.996, 5.408], [2.079, 8.814, 9.171], [3.777, 10.765, 0.393], [3.082, 10.804, 3.697], [10.436, 4.942, 9.027], [6.39, 6.286, 0.096], [1.911, 2.802, 7.926], [4.565, 2.211, 3.877], [7.645, 2.81, 0.158], [4.29, 5.0, 0.243], [4.656, 8.608, 4.16], [4.144, 3.448, 6.407], [1.884, 3.478, 4.778], [7.066, 4.901, 4.494], [2.326, 8.858, 5.837], [2.235, 2.927, 10.53], [2.207, 3.931, 2.065], [10.726, 9.658, 6.524], [0.569, 0.096, 8.384], [3.017, 6.622, 2.625], [4.666, 9.057, 9.445], [5.792, 11.063, 4.641], [8.589, 5.37, 6.828], [10.215, 6.827, 5.423], [7.256, 8.077, 5.0], [0.269, 4.453, 6.498], [5.908, 0.556, 10.21], [0.858, 5.873, 3.449], [10.467, 2.59, 10.533], [10.965, 4.236, 1.171], [8.774, 6.625, 3.044], [6.279, 4.593, 1.752], [3.272, 0.672, 6.132], [5.913, 10.682, 2.006], [0.334, 1.942, 3.027], [2.953, 5.386, 8.41], [2.798, 1.559, 1.4], [10.042, 4.148, 4.003], [6.38, 7.544, 2.302], [4.778, 9.675, 6.844], [1.674, 6.213, 0.139], [0.946, 8.449, 3.343], [8.741, 0.192, 0.243], [7.363, 9.428, 8.77], [3.332, 0.608, 8.932], [8.867, 6.53, 10.55], [7.375, 1.879, 2.873], [3.908, 7.797, 0.638], [8.064, 11.073, 6.212], [10.708, 7.039, 1.519], [0.901, 7.085, 7.254], [10.279, 9.588, 9.802], [8.232, 10.387, 3.475], [8.708, 4.975, 1.316], [4.536, 4.912, 3.44], [5.017, 3.183, 9.748], [9.279, 1.301, 8.314], [9.453, 1.66, 5.027], [1.518, 9.013, 0.737], [7.519, 4.493, 9.557], [5.267, 2.148, 1.111], [0.591, 1.399, 6.062], [9.773, 7.584, 8.276], [6.691, 2.419, 5.337], [8.349, 8.61, 0.745], [5.714, 1.197, 7.418], [0.401, 0.525, 0.485]], "Sr": [[7.562, 3.02, 7.626], [10.332, 9.909, 1.85], [3.599, 7.641, 7.638]], "Ta": [[1.463, 7.422, 1.678], [0.036, 2.69, 4.643], [6.211, 4.103, 10.896], [7.917, 6.806, 1.15], [10.274, 5.355, 2.516], [2.651, 4.834, 3.544], [3.774, 9.854, 5.204], [4.879, 1.855, 5.862], [7.676, 0.741, 4.533], [10.327, 5.841, 7.39], [2.044, 1.042, 7.626], [3.251, 9.179, 10.718]]}}, "structure_relaxed_by_dft": {"cubic_cell_side_angstrom": 11.072, "positions_angstrom": {"Hf": [[8.661, 8.359, 9.795], [3.886, 1.635, 10.641], [9.286, 4.19, 10.572], [9.954, 0.351, 6.698], [8.213, 6.377, 4.95], [0.318, 8.8, 8.17], [4.178, 0.726, 2.476], [1.04, 7.363, 5.023], [6.491, 9.143, 3.461], [0.905, 2.366, 1.063], [6.984, 0.964, 0.836], [4.815, 6.272, 1.731], [2.31, 4.419, 6.729], [5.784, 10.501, 8.514], [6.183, 3.537, 3.373], [10.159, 0.591, 10.068], [2.639, 4.773, 10.261]], "O": [[2.587, 5.96, 5.405], [2.121, 8.806, 9.087], [3.8, 10.756, 0.446], [3.085, 10.79, 3.723], [10.345, 4.819, 8.933], [6.263, 6.268, 11.052], [1.914, 2.793, 7.933], [4.562, 2.218, 3.861], [7.63, 2.822, 0.154], [4.224, 4.954, 0.31], [4.677, 8.594, 4.138], [4.149, 3.48, 6.386], [1.916, 3.436, 4.78], [7.015, 4.907, 4.461], [2.376, 8.793, 5.845], [2.156, 2.876, 10.507], [2.174, 3.916, 2.041], [10.761, 9.599, 6.481], [0.54, 0.074, 8.381], [3.01, 6.604, 2.661], [4.708, 9.051, 9.457], [5.795, 11.054, 4.66], [8.539, 5.367, 6.775], [10.206, 6.801, 5.396], [7.275, 8.064, 4.935], [0.237, 4.353, 6.403], [5.864, 0.612, 10.188], [0.867, 5.807, 3.491], [10.414, 2.527, 10.526], [10.933, 4.247, 1.109], [8.75, 6.61, 2.976], [6.349, 4.714, 1.729], [3.286, 0.679, 6.143], [5.892, 10.688, 2.02], [0.275, 2.077, 3.08], [2.947, 5.359, 8.391], [2.758, 1.563, 1.412], [9.928, 4.219, 4.014], [6.325, 7.529, 2.249], [4.809, 9.664, 6.854], [1.689, 6.195, 0.098], [1.007, 8.403, 3.311], [8.662, 0.123, 0.209], [7.391, 9.429, 8.766], [3.281, 0.566, 8.947], [8.796, 6.431, 10.491], [7.377, 1.89, 2.834], [3.776, 7.803, 0.682], [8.07, 10.972, 6.161], [10.757, 7.031, 1.512], [0.909, 6.996, 7.232], [10.281, 9.498, 9.798], [8.223, 10.384, 3.423], [8.708, 4.928, 1.311], [4.534, 4.877, 3.367], [4.85, 3.227, 9.704], [9.23, 1.258, 8.307], [9.386, 1.74, 5.125], [1.497, 9.05, 0.665], [7.415, 4.431, 9.494], [5.26, 2.252, 1.095], [0.592, 1.401, 6.079], [9.749, 7.512, 8.261], [6.672, 2.436, 5.284], [8.304, 8.492, 0.757], [5.737, 1.234, 7.401], [0.342, 0.493, 0.572]], "Sr": [[7.627, 3.048, 7.52], [10.274, 9.783, 1.876], [3.688, 7.574, 7.643]], "Ta": [[1.558, 7.448, 1.605], [11.055, 2.805, 4.73], [6.111, 4.082, 10.848], [7.798, 6.671, 1.102], [10.272, 5.377, 2.481], [2.638, 4.787, 3.537], [3.805, 9.826, 5.213], [4.871, 1.871, 5.846], [7.651, 0.751, 4.526], [10.284, 5.809, 7.348], [2.01, 1.031, 7.599], [3.243, 9.214, 10.659]]}}, "run_times": ["melt and quench on the learned potential PET-MAD-S 1.6 (with VASP's single points, to correct its pressure), 6 runs (96 to 99 atoms): 6,117 to 9,545 s each on 4 vCPUs (AMD EPYC).", "r²SCAN+rVV10 relaxation in VASP, 6 runs (96 to 99 atoms): 491 to 3,082 s each on 16 vCPUs (AMD EPYC, Intel Xeon).", "r²SCAN response to a field in VASP, 4 runs (96 to 99 atoms): 938 to 2,669 s each on 16 vCPUs (AMD EPYC, Intel Xeon).", "r²SCAN+rVV10 force constants in VASP, 4 runs (96 to 99 atoms): 592 to 1,212 s each on 16 vCPUs (AMD EPYC, Intel Xeon).", "r²SCAN+rVV10 elastic constants in VASP, 5 runs (96 to 99 atoms): 1,039 to 1,866 s each on 16 vCPUs (AMD EPYC).", "HSE06 levels in VASP, 4 runs (96 to 99 atoms): 264 to 389 s each on 16 vCPUs (AMD EPYC).", "r²SCAN optical spectrum in VASP, 4 runs (96 to 99 atoms): 668 to 1,551 s each on 16 vCPUs (AMD EPYC, Intel Xeon).", "r²SCAN response to a field in VASP (again, by damped steps, as the Born charges had missed their sum rule) (99 atoms): 2,229 s on 16 vCPUs (Intel Xeon).", "r²SCAN+rVV10 elastic constants in VASP, with no result: 2,157 s on 16 vCPUs (AMD EPYC)."]}